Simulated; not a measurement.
{"formula": "NaPu(CO3)2", "space_group": "Pmc2_1", "property": "magnetic ordering temperature, exchange couplings and magnons", "method": {"name": "r²SCAN+U (U = 1 eV on Pu) fit to collinear orders' energies, with a classical Monte Carlo", "program": "The DFT code and UppASD 6.0.2", "known_error": "Our tests had too few crystals with such spins to give its error."}, "notes": ["The couplings are from the energies of collinear orders, with the relaxed crystal held. 17 runs were made, in cells of up to 40 atoms. The k-meshes have 24 to 48 points. The order's distortion, which is averaged out of the structure, is left out of these runs too. It lowers the calculated order, so the model can understate that order's stability and its ordering temperature.", "The Curie–Weiss temperature is much rougher than an ordering temperature, and can have the wrong sign where couplings compete.", "With the same couplings, quantum spins S would have mean-field and Curie–Weiss temperatures (S + 1)/S times as large as these classical ones.", "With a U the couplings and magnons may still be too strong. Classical spins order too low, which can hide that in the temperature.", "The remaining notes are on the crystal's structure and ground state.", "With spin–orbit coupling a gap in r²SCAN+U is usually too narrow, so it needn't be nearer the real one than the gap without.", "r²SCAN+U can choose the wrong magnetic order, or give one to a crystal that really has none."], "caution": "The crystal's structure or ground state is in some doubt; see the notes after the results.", "values": {"neel_temperature_K": null}, "structure": {"cell": {"a": 5.117, "b": 6.396, "c": 7.091}, "sites": [["Na", "2a", 0, 0.026, 0], ["Pu", "2b", 0.5, 0.3618, 0.3038], ["C", "2a", 0, 0.4684, 0.9675], ["C", "2b", 0.5, 0.0835, 0.7157], ["O", "2a", 0, 0.3541, 0.3827], ["O", "2b", 0.5, 0.2657, 0.6381], ["O", "4c", 0.2204, 0.3804, 0.0035], ["O", "4c", 0.2868, 0.0129, 0.2529]], "relaxed_in": "r²SCAN+U (U = 1 eV on Pu)", "starting_structure": "a guess, made by putting other elements into another crystal's structure, and relaxing or resizing it with learned potentials"}, "ground_state": {"method": "r²SCAN+U", "program": "dft", "energy_above_hull_meV_per_atom": 0, "magnetic_order": "antiferromagnetic"}, "notes_on_the_results": {"notes": ["Because of the f moments of Pu, none of the figures below is given as a value.", "They are fitted to E = −Σ J e·e over pairs of unit vectors, so a positive J favours parallel spins. There are 7 couplings, out to 7.8 Å, which take in those of longer bonds. Of the couplings, 2 are too small to tell from none, and taken as none. The fit misses the energies by 0.00 meV per spin, where those energies span 1.7 meV per spin. The spins are Pu 5.0 μB, by the orders' net moments. Spin–orbit coupling is left out, and the functional describes the f moments of Pu badly, so what follows may be far from the truth.", "The chief couplings in meV, each with the first atom's number of such neighbours and how their spins lie: Pu–Pu −0.49 (2 at 3.96 Å, opposed), +0.25 (2 at 5.12 Å, parallel), +0.14 (2 at 5.83 Å, parallel), +0.08 (2 at 6.40 Å, opposed), +0.05 (4 at 6.47 Å, opposed).", "All of one atom's couplings add up to: Pu +1.41 meV. In such a sum each counts as positive where it favours this order. In the model, parallel spins lie 0.64 meV per spin above this order, with the structure held.", "In the model this order is stable against every small turn, so no spiral, canting or other order lies lower.", "In a classical Monte Carlo (UppASD) it orders at 3.0 K, against 5.4 K in mean field. The Curie–Weiss temperature is +0.48 K for these classical spins.", "Magnons, by UppASD's linear spin-wave theory without anisotropy: their band is 0.78 meV wide, and long waves travel at 0.18 km/s in the fastest direction and 0.07 in the slowest.", "The remaining notes are on the crystal's structure and ground state.", "The ground state's moments on plutonium are the spins alone, without the orbital moments that spin–orbit coupling brings. The real moments on plutonium, and their order, may be quite different, or they may vanish.", "An order of the f orbitals strains the crystal by up to 0.4% and shifts atoms by up to 0.05 Å, which is averaged out in the structure that is given.", "The ground state's band edges weren't searched for again with spin–orbit coupling, so its gap with that may be too wide."]}, "run_times": {"this_property": ["r²SCAN+U single point, 15 runs (40 atoms, spin-polarised): from 29 s to 3.9 min (both of those: 24 k-points) on 16 vCPUs, summing to 31 min.", "r²SCAN+U single point, 2 runs (20 atoms, 48 k-points, spin-polarised): 3.8 to 4.8 min each on 4 vCPUs (Intel Xeon).", "UppASD, classical Heisenberg Monte Carlo temperature scan with the model's ground state and spin waves (4 spins and 24 couplings per cell, supercells of some thousands of spins): 30 s on 16 vCPUs (AMD EPYC).", "Together these used 9.0 vCPU-hours."]}}